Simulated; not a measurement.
{"formula": "CaVO2", "space_group": "R-3m", "property": "band gap and magnetic moments under pressure", "method": {"name": "r²SCAN+U (U = 1 eV on V), from cells of slightly less and more volume with the shape and atoms relaxed, at 0 K", "program": "dft", "known_error": "In our tests of r²SCAN on nine mostly stiff crystals without moments, the gap's dE/d ln V was on average 1.0 eV from the measured one and its dE/dP 7 meV per GPa, though a soft crystal's error per GPa can be many times that, and those tests say nothing of a magnet's slopes."}, "notes": ["The remaining notes are on the crystal's structure and ground state.", "In our tests on oxides, the gap in r²SCAN with a U missed measured ones by 0.5 eV on average, and was about as often too wide as too narrow.", "r²SCAN+U can choose the wrong magnetic order, or give one to a crystal that really has none."], "caution": "The crystal's structure or ground state is in some doubt; see the notes after the results.", "values": {"gap_slope_with_pressure_meV_per_GPa": -13.3, "gap_slope_with_log_volume_eV": 1.97, "least_direct_gap_slope_with_log_volume_eV": 1.91, "log_moment_slope_with_log_volume": 0.25, "hydrostatic_bulk_modulus_GPa": 148}, "structure": {"cell": {"a": 3.229, "c": 15.419}, "sites": [["Ca", "3a", 0, 0, 0], ["V", "3b", 0, 0, 0.5], ["O", "6c", 0, 0, 0.2422]], "relaxed_in": "r²SCAN+U (U = 1 eV on V)", "starting_structure": "a calculated one from the Open Quantum Materials Database"}, "ground_state": {"method": "r²SCAN+U", "program": "dft", "energy_above_hull_meV_per_atom": 26, "band_gap_eV": 2.55, "magnetic_order": "antiferromagnetic"}, "notes_on_the_results": {"notes": ["With 2% less and more volume (steps of 0.02 in ln V), and the shape and atoms relaxed, in the same magnetic order, the pressure changes by +3.08 and −2.83 GPa, which is a bulk modulus of 148 GPa. Each 1% of volume changes a by 0.33% and c by 0.35%.", "The r²SCAN+U gap changes by −40 meV when squeezed and by +39 meV when stretched, so dE/d ln V is 1.97 eV and dE/dP is −13.3 meV per GPa.", "The least direct gap changes by −38 meV when squeezed and by +38 meV when stretched, so its dE/d ln V is 1.91 eV and its dE/dP is −12.9 meV per GPa.", "The integral of the spin density's size, which is 0.72 μB per atom, changes by −0.51% when squeezed and by +0.49% when stretched, so d ln m/d ln V is 0.25.", "The remaining notes are on the crystal's structure and ground state.", "The lowest calculated mixture of competing phases rests on the fitted energy of V, with which that metal's compounds are usually off by 0.1 eV for each of its atoms, and seldom by over 0.3. Alloys and other metal-rich compounds of V are left out in r²SCAN+U, and one of them might lower the mixture.", "In rougher runs, whose k-points may differ, another magnetic order has nearly the lowest one's energy, and a gap in r²SCAN+U that is about 0.4 eV narrower.", "A non-collinear magnetic order, of which none was calculated, is likely to be lower.", "In its magnetic order, a distortion strains the crystal by up to 0.4% and shifts atoms by up to 0.03 Å, which is averaged out in the structure that is given."]}, "run_times": {"this_property": ["r²SCAN+U relaxation in a fixed cell, 7 runs (16 atoms, 192 k-points, spin-polarised): from 18 s (1 step) to 30 s (4 steps) on 16 vCPUs (AMD EPYC), summing to 3.0 min.", "r²SCAN+U single point with band energies, 3 runs (16 atoms, 192 k-points, spin-polarised): from 16 s to 21 s (both of those: bands at 74 k-points) on 16 vCPUs (AMD EPYC), summing to 55 s.", "Together these used 62 vCPU-minutes."]}}